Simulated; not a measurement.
{"formula": "Rb3U2ZrSe6", "space_group": "C2/m", "property": "Bader charges", "method": {"name": "r²SCAN+rVV10, with Bader's analysis of the density", "program": "our DFT code", "known_error": "In our tests on over 100 crystals, our DFT code's and VASP's mean charges of an element differed by 0.01 e in the median, and by about 0.3 e at most, in perchlorates, where our DFT code's match a calculation with all the electrons."}, "notes": ["A Bader charge is not an oxidation state: in a salt it's usually smaller, and in an alloy it also counts how the atoms share the space.", "Our own script averages the atoms' charges, and gives any maximum of the density on a bond between two like atoms of a non-metal or metalloid to those atoms.", "Electrons between the atoms, as in an electride, count as an atom's unless the density has a maximum there.", "The values leave out spin–orbit coupling.", "The remaining notes are on the crystal's structure and ground state.", "A partly filled 5f shell has several states in r²SCAN, and a calculation can end in one that is up to 0.1 eV per atom above the lowest, with another gap and another ranking of the magnetic orders. In our tests, r²SCAN's volumes for metals with moments on uranium ran from 4% too small to 7% too large.", "DFT can miss strong correlation in the 5f bands of uranium, so the real states at the Fermi level may be quite different.", "r²SCAN+rVV10 can give a metal moments that are too large, or that the real one lacks, and can choose the wrong order."], "caution": "The crystal's structure or ground state is in some doubt; see the notes after the results.", "values": {"mean_charges_e": {"Rb": 0.78, "U": 1.81, "Zr": 1.81, "Se": -1.29}, "mean_basin_volumes_Å3": {"Rb": 27.9, "U": 22.6, "Zr": 15.8, "Se": 35.9}}, "structure": {"cell": {"a": 7.232, "b": 12.53, "c": 8.302, "beta": 106.91}, "sites": [["Rb", "2a", 0, 0, 0], ["Rb", "4g", 0, 0.3309, 0], ["U", "4h", 0, 0.1664, 0.5], ["Zr", "2d", 0, 0.5, 0.5], ["Se", "4i", 0.2483, 0, 0.7001], ["Se", "8j", 0.2257, 0.3407, 0.699]], "relaxed_in": "r²SCAN+rVV10", "starting_structure": "a calculated one from the Alexandria database"}, "ground_state": {"method": "r²SCAN+rVV10", "program": "our DFT code", "energy_above_hull_meV_per_atom": 25, "magnetic_order": "antiferromagnetic", "kind_of_order_is_decided_in_this_method": false}, "notes_on_the_results": {"notes": ["The remaining notes are on the crystal's structure and ground state.", "The ground state's moments on uranium are the spins alone, without the orbital moments that spin–orbit coupling brings. The real moments on uranium, and their order, may be quite different, and in many such metals they vanish.", "The magnetic order is undecided, since the lowest states are too close to rank with confidence."]}, "run_times": {"this_property": ["Our DFT code, r²SCAN+rVV10 single point with Bader charges (24 atoms, 120 k-points, spin-polarised): 6.7 min on 16 vCPUs (Intel Xeon)."]}}